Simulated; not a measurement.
{"formula": "Cs6NpO6", "space_group": "R-3", "property": "magnetic ground state among collinear orders", "method": {"name": "r²SCAN+U (U = 1 eV on Np)", "program": "dft", "known_error": "Our tests don't give its error for the magnetic order of a compound of Np or Pu, and it can choose the wrong order, or give one to a crystal that really has none."}, "notes": ["The moments are spins alone, and a site's is that within a sphere whose radius is about 0.4 of its atom's shortest bond.", "The values with spin–orbit coupling rest on a further run, with no atom moved and the spins started along c. All the others leave it out. A small change in an actinide's spin doesn't show that the coupling matters little.", "The moments on neptunium are the spins alone, without the orbital moment, which opposes the spin and is usually as large or larger. The real moments on neptunium, and their order, may be quite different, or they may vanish.", "With spin–orbit coupling a gap in r²SCAN+U is usually too narrow, so it needn't be nearer the real one than the gap without."], "caution": "Some of these results are doubtful; see the notes after them.", "structure": {"cell": {"a": 10.707, "c": 9.81}, "sites": [["Cs", "18f", 0.0484, 0.2457, 0.6719], ["Np", "3a", 0, 0, 0], ["O", "18f", 0.0302, 0.1733, 0.1228]], "relaxed_in": "r²SCAN+U (U = 1 eV on Np)", "starting_structure": "a guess, made by putting other elements into another crystal's structure, and relaxing or resizing it with learned potentials"}, "values": {"magnetic_order": "ferromagnetic", "kind_of_order_is_decided_in_this_method": false, "net_moment_μB_per_formula_unit": 1.0, "magnetisation_T": 0.036, "site_moments_μB": {"Np": 1.09, "O": -0.05}, "with_spin_orbit": {"sizes_of_spin_moments_μB": {"Np": 1.01}, "net_spin_moment_μB_per_formula_unit": 0.95}, "without_it_on_the_same_k_points": {"sizes_of_spin_moments_μB": {"Np": 1.09}, "net_spin_moment_μB_per_formula_unit": 1.0}, "list_of_orders": [{"order": "spins opposed in 1/3 of the Np–Np pairs at 6.99 Å", "energy_meV_per_magnetic_atom": 0.0}, {"order": "spins opposed in 2/3 of the Np–Np pairs at 6.99 Å", "energy_meV_per_magnetic_atom": 0.0}, {"order": "parallel spins", "energy_meV_per_magnetic_atom": 0}, {"order": "spins opposed in all of the Np–Np pairs at 6.99 Å", "energy_meV_per_magnetic_atom": 0.1}]}, "ground_state": {"method": "r²SCAN+U", "program": "dft", "energy_above_hull_meV_per_atom": 0}, "notes_on_the_results": {"notes": ["By their coarse meshes of k-points, the list's energies can be several meV off.", "The lowest orders that were compared lie within 1 meV per magnetic atom of each other, so in this method the crystal would order only below about 10 K, if at all, unless other pairs of spins couple more strongly.", "The magnetic order is undecided, since the lowest states are too close to rank with confidence. One of them has opposed spins and no net moment, and the values are for another.", "This is the lowest state found from five collinear starts. The list's distances and energies, per Np, are from rougher runs with fewer k-points, on the structure relaxed from parallel spins. With the full k-points, and relaxed only where that promised a gain, the best other state lies within 0.1 meV per Np of it. The list leaves out the state without moments, which lies at +914.", "The electrons with a U may settle in several states, and this is the lowest that a search found in this cell."]}}